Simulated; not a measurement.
{"formula": "Pu3Br7F", "space_group": "Cm", "property": "Bader charges", "method": {"name": "r²SCAN+rVV10, with Bader's analysis of the density", "program": "our DFT code", "known_error": "In our tests on over 100 crystals, our DFT code's and VASP's mean charges of an element differed by 0.01 e in the median, and by about 0.3 e at most, in perchlorates, where our DFT code's match a calculation with all the electrons."}, "notes": ["A Bader charge is not an oxidation state: in a salt it's usually smaller, and in an alloy it also counts how the atoms share the space.", "Our own script averages the atoms' charges, and gives any maximum of the density on a bond between two like atoms of a non-metal or metalloid to those atoms.", "The values leave out spin–orbit coupling.", "The remaining notes are on the crystal's structure and ground state.", "A partly filled 5f shell has several states in r²SCAN, and a calculation can end in one that is up to 0.1 eV per atom above the lowest, with another gap and another ranking of the magnetic orders. In our tests, r²SCAN's volumes for metals with moments on plutonium ran from 6% too small to 10% too large.", "The ground state's moments on plutonium are the spins alone, without the orbital moments that spin–orbit coupling brings. The real moments on plutonium, and their order, may be quite different, and in many such metals they vanish.", "Without a U, r²SCAN+rVV10 can turn an insulating oxide or halide with moments into a metal.", "r²SCAN+rVV10 can give a metal moments that are too large, or that the real one lacks, and can choose the wrong order."], "caution": "Some of these results are doubtful; see the notes after them.", "structure": {"cell": {"a": 12.538, "b": 8.308, "c": 9.51, "beta": 130.42}, "sites": [["Pu", "2a", 0, 0, 0], ["Pu", "4b", 0.246, 0.2411, 0.4804], ["Br", "2a", 0.2072, 0, 0.6606], ["Br", "2a", 0.7017, 0, 0.6556], ["Br", "2a", 0.7853, 0, 0.3156], ["Br", "4b", 0.0375, 0.2424, 0.8164], ["Br", "4b", 0.4494, 0.2495, 0.1623], ["F", "2a", 0.22, 0, 0.3156]], "relaxed_in": "r²SCAN+rVV10", "starting_structure": "a calculated one from the Alexandria database"}, "values": {"mean_charges_e": null}, "ground_state": {"method": "r²SCAN+rVV10", "program": "our DFT code", "energy_above_hull_meV_per_atom": 116, "magnetic_order": "antiferromagnetic", "kind_of_order_is_decided_in_this_method": false}, "notes_on_the_results": {"notes": ["A run for this analysis departs from the ground state's: a moment differs by 9.45 μB. So one of the two isn't converged, or they are in different states. For that reason its figures, which follow, don't count as the crystal's values.", "Bader charges, in e, as each element's mean: Pu +1.83, Br −0.67 and F −0.81.", "The atoms' regions have mean volumes, in Å³, of: Pu 22.6, Br 40.2 and F 16.4. They leave out 3% of the cell, where the density is under 0.001 electrons per bohr³.", "The remaining notes are on the crystal's structure and ground state.", "The magnetic order is undecided, since the lowest states are too close to rank with confidence.", "The ground state's Fermi level lies less than 0.1 eV above a gap of about 0.4 eV, with 2 electrons between them for every 22 atoms. Spin–orbit coupling, which is left out, splits the 5f bands of plutonium, and DFT can miss strong correlation in them, so the real states at the Fermi level may be quite different."]}, "run_times": {"this_property": ["Our DFT code, r²SCAN+rVV10 single point with Bader charges, with its SCF unconverged (22 atoms, 128 k-points, spin-polarised): 19 min on 16 vCPUs (Intel Xeon).", "Our DFT code, r²SCAN+rVV10 single point with Bader charges (22 atoms, 128 k-points, spin-polarised): 50 min on 32 vCPUs (Intel Xeon).", "Together these used 32 vCPU-hours."]}}